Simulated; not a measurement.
{"formula": "KNO3", "space_group": "Pnma", "property": "the electronic and static permittivities, Born charges and optical vibrations at Γ", "method": {"name": "a repeat of the dielectric response, starting from the crystal as relaxed in r²SCAN", "program": "VASP 6.6.1", "run_in": "r²SCAN", "the_first_calculation_was_run_in": "r²SCAN", "as_run": ["VASP calculated the response to a field from finite fields, and the vibrations at Γ from displacements in r²SCAN, for the crystal as our DFT code relaxed it."], "by_quantity": ["birefringence: r²SCAN, of the electrons alone, at long wavelengths; in size", "refractive index: r²SCAN, of the electrons alone, at long wavelengths"], "the_first_calculation_in_general": "Perturbation theory gives the electronic permittivity and, except in most magnets, the Born charges. Where it can't take the ground state's functional, another stands in. Harmonic vibrations give the ions' part. Against measurements, r²SCAN's electronic permittivity was typically 5% off (HSE06's 2%), at worst 31% high or 66% low, and the top frequency 3%. Across 120 crystals, r²SCAN's static permittivity was typically 4% off below 20, and 21% above. Our DFT code gives the electrons' response and force constants. A repeat uses VASP. Our own scripts take slopes where runs give only forces or Berry phases, impose symmetry and sum rules, find the modes, and apply Gonze and Lee's formulas.", "caveats": ["VASP's response to a field is on a fixed k-mesh, and unlike our DFT code's has no test of its own error."]}, "notes": ["VASP calculated the response to a field from finite fields, and the vibrations at Γ from displacements in r²SCAN, for the crystal as our DFT code relaxed it.", "VASP's response to a field is on a fixed k-mesh, and unlike our DFT code's has no test of its own error. We set its finite fields up to 2.5 times as strong as those from which VASP warns of tunnelling."], "structure": {"cell": {"a": 6.226, "b": 5.421, "c": 9.198}, "sites": [["K", "4c", 0.2457, 0.25, 0.0836], ["N", "4c", 0.0915, 0.25, 0.7462], ["O", "4c", 0.095, 0.25, 0.6099], ["O", "8d", 0.0917, 0.0496, 0.8144]], "relaxed_in": "r²SCAN", "starting_structure": "a measured one from the Crystallography Open Database"}, "values": {"electronic_permittivity": 2.08, "static_permittivity": 4.2, "refractive_index": 1.441, "birefringence": 0.161, "lowest_optical_vibration_at_Γ_in_cm⁻¹": 58, "highest_vibration_at_Γ_without_the_longitudinal_shift_in_cm⁻¹": 1470, "highest_vibration_at_Γ_with_the_longitudinal_shift_in_cm⁻¹": 1475}, "notes_on_the_results": {"notes": ["Electronic permittivity ε∞, with the ions held: 1.77 along a, 2.23 along b and 2.23 along c, with a mean of 2.08. Well below the gap and above the vibrations, the mean gives a refractive index of 1.441, and the birefringence is 0.161.", "Born charges in e, as means over directions: K +1.18, N +1.71 (principal values +0.23, +2.44 and +2.47), O1 −0.96 (principal values −1.76, −0.70 and −0.43), O2 −0.97 (principal values −1.76, −0.71 and −0.43).", "Static permittivity, with the ions free and the cell held: 3.71 along a, 4.46 along b and 4.38 along c, with a mean of 4.18. Of the 2.11 that the ions add to the mean, 0.64 comes from the vibration at 123 cm⁻¹ (kinetic energy 61% K and 30% O), 0.60 from that at 155 cm⁻¹ (57% K and 35% O) and 0.57 from that at 159 cm⁻¹ (58% K and 34% O). The polar vibrations' mean frequency, weighted by what each adds and taken over inverse squares, is 148 cm⁻¹. That leaves out those under 123 cm⁻¹, which together add only 0.09.", "Optical vibrations at Γ, without the longitudinal shift, run from 58 to 1470 cm⁻¹, and number 57. The lowest one's kinetic energy is 52% O, 33% K and 15% N, and the highest one's 70% N and 30% O. With the field that a long polar wave brings, the highest frequency in any direction is 1475 cm⁻¹."]}, "run_times": {"this_calculation": ["VASP, r²SCAN finite-field permittivity and Born charges with their ground state (20 atoms, 60 k-points): 48 min on 16 vCPUs (AMD EPYC).", "VASP, r²SCAN forces in one displaced cell for Γ phonons, 18 runs (20 atoms, 36 k-points): 68 s to 4.1 min each on 16 vCPUs, summing to 40 min.", "Together these used 23 vCPU-hours."]}}